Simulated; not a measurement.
{"fragment": "CC(O)CC(CF2)O", "formula": "C5O2F2", "face": "η₂-CuAl(001)", "about": "Part of a network of reactions for the thermal atomic layer deposition of CuAl on itself. The slab was cut from the crystal at rev-vdW-DF2's lattice (a = 12.064, b = 4.085, c = 6.914 Å), and is 11.3 Å thick, with its lowest 70% of atoms held and Al and Cu outermost. That cell is monoclinic, with β = 124.9°. In rev-vdW-DF2 it had the lowest surface energy of 43 endings of 6 low-index faces that aren't polar, each in its smallest cell, at chemical potentials midway between those of the film's equilibria with its two neighbouring solids. In rev-vdW-DF2's tests of this slab with Cl, CO and an adatom, a finer k-mesh than the energies' moved an energy of adsorption by up to 0.02 eV (1.6%), a wider cell (where the site was the same) by 0.01 eV (1.1%), and more held layers by 0.05 eV (3.6%), where the percentages are of those energies' mean size. The film is taken to be this form of the crystal, though it may grow in another, or be amorphous.", "method": "Plane-wave PAW DFT. rev-vdW-DF2 made the structures and vibrations, from starts that learned potentials proposed, and r²SCAN+rVV10, optB88-vdW and RPBE are single points on those structures. optB88-vdW is close kin to rev-vdW-DF2, so their agreement shows little, and RPBE has no dispersion, so it binds large fragments too weakly. A star marks what is adsorbed. Each fragment is alone in its cell on a clean face, where a film that grows is crowded and rough. Energies are electronic, with no zero-point energy unless they say so. The slab is Al60Cu55, with its lowest 80 atoms held, in a cell of 1.23 nm² by 27.5 Å, with a dipole correction. Its k-mesh is 2×2 shifted for structures and 3×3 shifted for energies, which are extrapolated from a Gaussian smearing of 0.2 eV. Each energy had a search for lower electronic states. rev-vdW-DF2's also tested for a magnet, and the other methods have spin only where it found one. Free molecules and solids were relaxed in rev-vdW-DF2 too, in cells and meshes of their own, and each method has one cutoff for them and the slab. Atoms count as bonded within 1.22 times the sum of their covalent radii plus 0.1 Å, and hollows of different stacking aren't told apart. Wavenumbers are with the slab held still, so by the reduced mass the stretch of a bond to one of its atoms is too low, by up to about half where that atom is much the lighter.", "search": "The learned potential PET-MAD relaxed 112 starts, which were made by docking it at random sites. It then tried 96 changes to the lowest. Another learned potential relaxed 144 more starts. DFT relaxed 6 of the proposed structures. Its state came from none of those searches' starts, but from a second search or a saddle's descent.", "known_errors": ["Against 9 binding energies of H, O and small molecules on Ru, Rh and Ir, derived from measurements, the mean absolute error was 0.33 eV (29% of the mean size) in rev-vdW-DF2, 0.49 (43%) in r²SCAN+rVV10, 0.33 (29%) in optB88-vdW and 0.29 (25%) in RPBE. In rev-vdW-DF2, all of them were too strong. RPBE's error is mostly that of NH₃ and two alkanes, which it binds too weakly or not at all. In rev-vdW-DF2, 7 differences between them of over 0.2 eV (0.61 on average) were 25% off, and 100% had the right sign. So rev-vdW-DF2 missed our pass mark (0.2 eV and 25%, with differences under 50% off and 85% right in sign). Trends between faces are barely tested. No measured case had a halogen, a precursor or a large ligand, or was on Mo or a compound.", "A random 75 early fragments were searched again, about three times as hard and from another seed. In rev-vdW-DF2 that found a state over 0.1 eV lower (3% of a mean formation energy) in 6 of them, by at most 0.8 eV. The larger ones among them had had about 50 to 65 starts on PET-MAD, where later ones have 112."], "first_starts_that_became_something_else_on_PET-MAD": {"CC(O)CC(CF)O* + F*": 12, "cyclo[C(C(CF2)(O))C(O)C]*": 9, "cyclo[C(C(C)(O))C(O)CF]* + F*": 4, "[O][C]1[C]2[C]1[C]2([O])[C]([F])[F]*": 3, "others": 9}, "formation_energy_eV": {"reaction": "5 CH4(g) + 2 H2O(g) + 2 HF(g) → CC(O)CC(CF2)O* + 13 H2(g)", "rev-vdW-DF2": 8.18, "r²SCAN+rVV10": 9.25, "optB88-vdW": 7.73, "RPBE": 10.44, "range": "2.71 eV, 30% of their mean size (1.52 eV without RPBE)", "signs": "agree"}, "in_rev-vdW-DF2": {"bonded": "C to 2 Al and 2 Cu; C to 2 Al; O to 1 Al (×2); C to 1 Al", "bonds_to_the_slab_Å": {"C1–Al(s)": [1.95, 2.52], "C1–Cu(s)": [1.95, 2.2], "C2–Al(s)": [2.47, 2.54], "O3–Al(s)": [1.8], "C4–Al(s)": [1.94], "O6–Al(s)": [1.78]}, "own_bonds_Å": {"C1–C2": 1.44, "C2–O3": 1.36, "C2–C4": 1.41, "C4–C5": 1.43, "C5–O6": 1.36, "C5–C7": 1.37, "C7–F8": 1.32, "C7–F9": 1.32}, "bader_charge_e": -3.34, "bader_charges_e": {"C1": -1.17, "C2": 0.54, "O3": -1.31, "C4": -0.64, "C5": 0.65, "O6": -1.33, "C7": 1.16, "F8": -0.63, "F9": -0.63}, "work_function_eV": {"clean": 4.09, "with_it": 4.84}, "d_band_centre_of_the_bonded_atoms_when_clean_eV": -3.59, "largest_move_of_a_slab_atom_Å": 0.46, "poses_and_their_eV_above_it_on_the_structures_mesh": [["C to 2 Al and 2 Cu; C to 2 Al; O to 1 Al (×2); C to 1 Al", 0.0], ["C to 2 Al and 2 Cu; C to 1 Al (×3); O to 1 Al (×2)", 0.06], ["C to 2 Al and 2 Cu; C to 2 Al; O to 1 Al (×2); C to 1 Al", 0.07], ["C to 1 Al and 2 Cu; C to 1 Al (×3); O to 1 Al (×2)", 0.11], ["C to 2 Al and 2 Cu; C to 2 Al; O to 1 Al (×2); C to 1 Al; C to 1 Cu", 0.15], ["C to 1 Al and 2 Cu; C to 1 Al (×2); O to 1 Al; O to 2 Al; C to 1 Cu", 0.19]], "structure_Å": "C1 0.00 0.00 0.88; C2 -0.08 1.25 1.59; O3 1.06 1.95 1.79; C4 -1.34 1.86 1.77; C5 -1.59 3.13 2.38; O6 -2.53 3.96 1.85; C7 -0.95 3.55 3.51; F8 -0.10 2.83 4.21; F9 -1.19 4.72 4.09; Cu(s) 0.05 0.63 -1.23; Cu(s) -1.19 -1.27 0.00; Al(s) 1.49 -1.08 0.25; Al(s) -2.24 1.00 0.28; Al(s) 1.34 2.69 0.17; Al(s) -2.31 4.62 0.21"}, "run_times": ["a search for a fragment's poses with the learned potential PET-MAD (124 atoms): 1,342 s on 16 vCPUs (AMD EPYC).", "relaxations with a learned potential, and not DFT (124 atoms): 28 s on one shared H100.", "rev-vdW-DF2 relaxation of a slab, 7 runs (115 to 124 atoms): 109 to 221 s each on 16 vCPUs (AMD EPYC, Intel Xeon).", "rev-vdW-DF2 single point on a slab, with a search for lower electronic states, 4 runs (115 to 124 atoms): 61 to 698 s each on 16 vCPUs (AMD EPYC, Intel Xeon).", "r²SCAN+rVV10 single point on a slab, with a search for lower electronic states, 2 runs (115 to 124 atoms): 171 to 336 s each on 16 vCPUs (AMD EPYC).", "optB88-vdW single point on a slab, with a search for lower electronic states, 2 runs (115 to 124 atoms): 104 to 266 s each on 16 vCPUs (Intel Xeon).", "RPBE single point on a slab, with a search for lower electronic states, 2 runs (115 to 124 atoms): 43 to 126 s each on 16 vCPUs (AMD EPYC, Intel Xeon).", "rev-vdW-DF2 force constants of an adsorbate by finite differences in the DFT code, 2 runs (124 atoms): 934 to 1,095 s each on 16 vCPUs (Intel Xeon)."]}